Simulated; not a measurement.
{"formula": "HgCd2Te3", "space_group": "Cmc2_1", "property": "piezoelectric response", "method": {"name": "r²SCAN+rVV10, from the Berry phases and stresses of strained cells, the Born charges and the vibrations at Γ, at 0 K, with the response to a field in r²SCAN", "program": "dft", "known_error": "In our tests of r²SCAN on three crystals like wurtzite, d₃₃ was 2 to 20% from the measured one, and a soft crystal's coefficients, or those whose electrons' and atoms' parts largely cancel, can be much further off."}, "notes": ["The coefficients are the independent ones of one domain, in Voigt's notation, with x along a and y in the plane of a and b. e is for a held strain, and d for a free crystal. Both change sign in the inverted crystal.", "The remaining notes are on the crystal's structure and ground state.", "The ground state's two gaps alone don't show whether spin–orbit coupling has inverted the bands.", "Without spin–orbit coupling, a narrow gap in r²SCAN+rVV10 of a compound of Sb, Te, Hg or Tl can be too wide as well as too narrow.", "With spin–orbit coupling a gap in r²SCAN+rVV10 is usually too narrow, unless the bands are inverted, so it needn't be nearer the real one than the gap without."], "caution": "Some of these results are doubtful; see the notes after them.", "values": {"largest_longitudinal_e_C_per_m2": 0.09, "largest_longitudinal_d_pC_per_N": 3.1, "largest_shear_d_pC_per_N": 7.2, "size_of_hydrostatic_d_pC_per_N": 1.1, "largest_longitudinal_g_mV_m_per_N": 27.1, "largest_thickness_coupling_k2_percent": 0.1, "largest_shear_thickness_coupling_k2_percent": 0.5, "largest_clamped_film_e31f_C_per_m2": 0.15, "largest_harvesting_figure_GPa": 0.2, "e_C_per_m2": {"e15": -0.08, "e24": -0.08, "e31": -0.12, "e32": -0.1, "e33": 0.09}, "d_pC_per_N": {"d15": -7.0, "d24": -7.2, "d31": -2.3, "d32": -1.7, "d33": 2.9}, "elastic_constants_GPa": {"C11": 60.5, "C12": 36.5, "C13": 29.3, "C22": 60.6, "C23": 29.4, "C33": 73.0, "C44": 10.9, "C55": 10.8, "C66": 12.0}}, "structure": {"cell": {"a": 13.802, "b": 7.971, "c": 7.563}, "sites": [["Hg", "4a", 0, 0.1668, 0], ["Cd", "8b", 0.1669, 0.3333, 0.4988], ["Te", "4a", 0, 0.167, 0.374], ["Te", "8b", 0.1669, 0.3338, 0.8723]], "relaxed_in": "r²SCAN+rVV10", "starting_structure": "a calculated one from the Open Quantum Materials Database"}, "ground_state": {"method": "r²SCAN+rVV10", "program": "dft", "energy_above_hull_meV_per_atom": 8, "magnetic_order": "none"}, "notes_on_the_results": {"notes": ["The longitudinal e is largest in size along c, at +0.09 C/m². Of that, −0.80 comes from the electrons with the atoms held, and +0.89 from the atoms' shifts, to which the vibration at 125 cm⁻¹ (65% Te, 19% Hg and 15% Cd, by kinetic energy) gives +0.56.", "A plate's most nearly longitudinal thickness vibration has a coupling k² of up to 0.1%, with the plate's normal along (x, y, z) = (0.87, 0.00, 0.50). Along it, the static permittivity with the cell held is 12.9, and the stiffness against stretching is 58 GPa. A shear thickness vibration's k² is up to 0.5%, with the normal along b. Its motion is along (x, y, z) = (0.00, 0.00, 1.00), with an e of 0.08 C/m² in size and a stiffness at zero field of 10.9 GPa. The static permittivity along that normal is 12.5.", "In a film that its substrate holds in the plane, the transverse coefficient e₃₁,f, which is the charge on its faces for a stretch in the plane, is up to 0.15 C/m² in size, with the film's normal along c. With that normal, e₃₁,f is −0.15 C/m² for a stretch along (x, y, z) = (1.00, 0.00, 0.00), against −0.14 for one across that. Of the −0.15, +0.70 comes from the electrons with the atoms held, and −0.85 from the atoms' shifts. The harvesting figure e₃₁,f²/ε is up to 0.20 GPa, with the normal along c, where the film's relative permittivity is 13.5.", "In size, the largest longitudinal d is 3.1 pC/N, along (x, y, z) = (0.86, 0.00, 0.50). The largest voltage coefficient g of a plate with electrodes on its faces, which is d over the free crystal's permittivity, both along its normal, is 27.1 mV m/N, along (x, y, z) = (0.87, 0.00, 0.50). The largest shear coefficient of any cut is 7.2 pC/N in size, with the field along b, and the shear in a plane that contains the field. The hydrostatic coefficient, which is the polarisation that an equal pressure on all sides gives, is 1.1 pC/N in size. For a field along the polar axis, in whichever sense gives the larger result, the least of the three principal strain coefficients is −2.3 pC/N.", "The electrons' and the atoms' parts largely cancel, so e and the figures that follow from it are rough.", "The lowest vibration at Γ, at 20 cm⁻¹, is too near zero to tell whether the crystal would distort.", "Spin–orbit coupling may invert the bands, and these values, which leave it out, could then be far off."]}, "run_times": {"this_property": ["r²SCAN+rVV10 finite-difference Γ-point phonons with their ground state (12 atoms, 90 k-points): 3.3 min on 16 vCPUs (AMD EPYC).", "r²SCAN DFPT permittivity and Born charges with their ground state (12 atoms, 90 k-points, further k-points of its own for the field's response): 2.2 min on 16 vCPUs (AMD EPYC).", "r²SCAN+rVV10 single point with Berry-phase polarisation, 7 runs (12 atoms, 6×6×6 k-mesh): 1.9 to 2.5 min each on 16 vCPUs (AMD EPYC), summing to 16 min.", "Together these used 5.7 vCPU-hours."]}}